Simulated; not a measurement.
{"material": "TaGe₂ on In₂AsP(001)", "family": "semiconductors under one contact", "design": {"semiconductor": "In2AsP", "face": "(001)", "contact": "TaGe2"}, "name": "TaGe₂ on In₂AsP(001)", "semiconductor": "In2AsP", "semiconductor_face": "(001)", "contact": "TaGe2", "contact_structure": "CrSi₂ type", "contact_space_group": "P6_222", "spin": "none, so any magnetic order is left out", "terminating_element": null, "segregated_element": null, "method": "Periodic cells of alternating semiconductor and contact, each with two interfaces and its own orientation of the contact, which takes the strain. The learned potential PET-MAD chose each cell's endings and arrangement. Our DFT code then relaxed all but the semiconductor's middle in r²SCAN (PAW, 480 eV). A barrier joins r²SCAN's Fermi level to the bulk's HSE06 band edges through the electrostatic potential in that middle, with spin–orbit coupling in the valence edge. It and the interface energy are means of the cell's two interfaces. The interface energy is against the bulk semiconductor and the strained contact, whose strain energy is the learned potential's, at the chemical potentials given, which are in the middle of any range that is left free, and against the pure element for any added atoms. That with no reservoir has each cell at the potentials that favour it least, of those that the two crystals allow with the difference between the two mixed elements held as given. A relaxation has settled once its forces are under 0.12 eV/Å and the next step promises under 0.03 eV, or once they are under 0.35 eV/Å and two steps have gained under 0.03 eV.", "check_against_measurements": {"summary": "The calculated electron barriers were compared with 84 published values, for cleanly laid metals and a few silicides on 16 semiconductors, and their difference between two semiconductors under one contact was 0.42 eV off (root mean square), or 0.38 eV without two partly finished cases. Diamond, SiC, GaN and ZnO were then set aside, as their barriers had been 0.6 to 1.2 eV off in separate checks of changing the contact, and on the other eleven it was 0.30 eV off, against 0.58 eV for predicting none, with barriers that were 0.16 eV too low on average, and nearly 0.4 eV on ZnS, ZnTe and CdTe. The difference between two contacts on one III–V crystal was worse than predicting none, and so was that between two nitrides or other such compounds on Si or Ge. On Ge, counting a later comparison, six of the seven contacts that were calculated under 0.35 eV measure 0.49 to 0.60. The ordered alloys, InAs, GaSb, AlSb, AlP, BP, BAs, BeTe, CdSe, the polar faces of CdS, compound contacts on any of these but Si and Ge, hole barriers, interface energies and the effect of changing the face are unchecked.", "properties": {"electron barrier": {"bar": "missed, with an error in a change of 0.42 eV, against a bar of 0.40 and 1.50 for predicting no change, once two partly finished cases are counted", "least_change_taken_as_resolved": "0.45 eV"}}, "failed": {"a barrier's change between two contacts on one III–V crystal": "an error in a change of 0.22 eV, against a bar of 0.40 and 0.17 for predicting no change", "a barrier's change between two nitrides or other such compounds on Si or Ge": "an error in a change of 0.36 eV, against a bar of 0.40 and 0.26 for predicting no change"}}, "notes": ["arsenic's chemical potential is against its layers as r²SCAN relaxed them, which lie much further apart than in grey arsenic", "every interface is clean and at 0 K; the search lets the outer 3 to 4 Å of each crystal mix, which for a reactive metal can take up most or all of the contact, as that may be only 11 Å thick", "the search is short and can miss the lowest arrangement, and the barriers have no image lowering or band bending", "the k-mesh is shifted to leave out the zone's centre, so states at a band's very edge aren't sampled; a negative barrier means that the Fermi level lies in the band, and its size is rough", "VASP supplied the band edges' small steps from the k-mesh to the true extrema, and the spin–orbit shift", "the two mixed elements' chemical potentials differ as the energies of formation of InAs and InP do, or as nearly as the contact allows", "In₂AsP is an ordered crystal, which stands for the alloy with equal parts"], "caution": "Some of these results are doubtful; see the notes after them.", "electron_barrier_eV": 0.01, "hole_barrier_eV": 0.74, "hse06_band_gap_eV": 0.75, "interface_energy_J_per_m2": 1.05, "interface_energy_with_no_reservoir_J_per_m2": 1.26, "values_are": "means over the cells", "cells_without_a_result": 0, "barrier_standard_error_eV": 0.08, "barrier_standard_error_is": "from the 0.14 eV by which such a contact's cells usually scatter", "chemical_potentials_against_the_elements_eV": {"In": -0.37, "As": -0.39, "P": -0.37, "Ta": -0.3, "Ge": -0.15}, "cells": [{"contact_face": "(0001)", "contact_strains_percent": [2.6, -1.3], "area_angstrom2": 108.3, "formula": "As30Ge79In60P33Ta40", "electron_barrier_eV": -0.02, "hole_barrier_eV": 0.77, "interface_energy_J_per_m2": 1.26, "rough_electron_barriers_at_the_semiconductors_upper_and_lower_faces_from_the_field_in_its_middle_eV": [0.18, -0.21], "k_mesh": [4, 2, 1], "largest_force_eV_per_angstrom": 0.115, "relaxation_settled": true, "thickest_mixed_layer_angstrom": 0.3, "contact_atoms": 119, "contact_atoms_over_3.6_angstrom_from_the_semiconductors": 86, "structure_from_the_learned_potential": {"lattice_angstrom": [[0.0, 8.496, 0.0], [-12.742, -4.248, 0.0], [-5.001, -4.231, 49.065]], "species": ["Ta", "Ta", "Ta", "Ge", "Ge", "Ta", "Ge", "Ge", "Ta", "Ge", "Ge", "Ge", "Ge", "Ge", "Ge", "Ta", "Ta", "Ta", "Ta", "Ta", "Ge", "Ge", "Ge", "Ge", "Ge", "Ge", "Ge", "Ge", "Ge", "Ge", "P", "P", "P", "P", "P", "P", "P", "P", "In", "In", "In", "In", "In", "In", "As", "As", "As", "As", "As", "As", "In", "In", "In", "In", "In", "In", "P", "P", "P", "P", "P", "P", "In", "In", "In", "In", "In", "In", "As", "As", "As", "As", "As", "As", "In", "In", "In", "In", "In", "In", "P", "P", "P", "P", "P", "P", "In", "In", "In", "In", "In", "In", "As", "As", "As", "As", "As", "As", "In", "In", "In", "In", "In", "In", "P", "P", "P", "P", "P", "P", "In", "In", "In", "In", "In", "In", "As", "As", "As", "As", "As", "As", "In", "In", "In", "In", "In", "In", "P", "P", "P", "P", "P", "P", "In", "In", "In", "In", "In", "In", "As", "As", "As", "As", "As", "As", "In", "In", "In", "In", "In", "In", "Ge", "Ge", "Ge", "Ge", "Ge", "Ge", "Ge", "Ge", "Ge", "Ta", "P", "Ta", "Ta", "Ta", "Ta", "Ge", "Ge", "Ge", "Ge", "Ge", "Ge", "Ge", "Ge", "Ge", "Ge", "Ta", "Ta", "Ta", "Ta", "Ta", "Ta", "Ta", "Ta", "Ta", "Ta", "Ge", "Ge", "Ge", "Ge", "Ge", "Ge", "Ge", "Ge", "Ge", "Ge", "Ta", "Ta", "Ta", "Ta", "Ta", "Ge", "Ge", "Ge", "Ge", "Ge", "Ge", "Ge", "Ge", "Ge", "Ge", "Ge", "Ge", "Ge", "Ge", "Ge", "Ge", "Ge", "Ge", "Ge", "Ge", "Ta", "Ta", "Ta", "Ta", "Ta", "Ta", "Ta", "Ta", "Ta", "Ta", "Ge", "Ge", "Ge", "Ge", "Ge", "Ge", "Ge", "Ge", "Ge", "Ge"], "cartesian_positions_angstrom": [[-5.238, 6.311, -18.02], [-10.318, -2.19, -18.024], [-0.113, 6.306, -18.017], [-5.206, 0.591, -18.046], [-10.3, 0.6, -18.047], [-7.798, 2.064, -18.014], [-5.251, 3.52, -18.04], [-10.347, 3.516, -18.044], [-2.71, 2.063, -17.98], [-0.108, 0.586, -18.005], [-7.783, -0.7, -18.014], [-7.764, 4.824, -18.009], [-0.138, 3.538, -17.993], [-2.686, -0.732, -17.955], [-2.665, 4.837, -17.937], [-5.201, 2.066, -15.882], [-7.758, -2.181, -15.874], [-10.287, 2.066, -15.867], [-0.112, 2.062, -15.848], [-2.62, 6.313, -15.738], [-5.152, 4.853, -15.696], [-12.707, 0.623, -15.698], [-12.729, 3.511, -15.681], [-2.563, 0.612, -15.672], [-5.167, -0.708, -15.672], [-10.229, 4.826, -15.678], [-10.232, -0.692, -15.673], [-7.63, 0.655, -15.66], [-7.636, 3.466, -15.605], [-2.583, 3.488, -15.556], [-10.942, -2.178, -13.926], [-5.977, 6.315, -13.886], [-8.943, 2.133, -13.773], [-4.063, 2.194, -13.711], [-0.933, 6.372, -13.498], [-8.089, -2.139, -13.421], [-0.294, 2.101, -13.382], [-3.122, 6.39, -13.304], [-4.093, 0.088, -12.135], [-4.18, 4.246, -12.105], [-8.467, 0.108, -12.13], [-8.519, 4.144, -12.106], [-0.147, 4.287, -11.978], [-0.146, 8.442, -11.947], [-6.303, 0.048, -10.607], [-10.629, 0.029, -10.587], [-6.357, 4.219, -10.572], [-10.647, 4.217, -10.55], [-2.186, 4.224, -10.369], [-2.173, 0.026, -10.339], [-10.624, -2.114, -8.987], [-10.621, 2.113, -8.953], [-6.369, -2.108, -9.011], [-6.354, 2.124, -8.969], [-2.134, 6.364, -8.89], [-2.119, 2.136, -8.857], [-8.495, -2.124, -7.501], [-8.495, 2.124, -7.501], [-4.247, 6.372, -7.501], [-4.247, 2.124, -7.501], [0.0, 6.372, -7.501], [0.0, 2.124, -7.501], [-8.495, 0.0, -6.048], [-8.495, 4.248, -6.048], [-4.247, 0.0, -6.048], [-4.247, 4.248, -6.048], [0.0, 0.0, -6.048], [0.0, 4.248, -6.048], [-10.618, 0.0, -4.501], [-10.618, 4.248, -4.501], [-6.371, 0.0, -4.501], [-6.371, 4.248, -4.501], [-2.124, 0.0, -4.501], [-2.124, 4.248, -4.501], [-10.618, -2.124, -2.952], [-10.618, 2.124, -2.952], [-6.371, -2.124, -2.952], [-6.371, 2.124, -2.952], [-2.124, 6.372, -2.952], [-2.124, 2.124, -2.952], [-8.495, -2.124, -1.5], [-8.495, 2.124, -1.5], [-4.247, 6.372, -1.5], [-4.247, 2.124, -1.5], [0.0, 6.372, -1.5], [0.0, 2.124, -1.5], [-8.495, 0.0, -0.047], [-8.495, 4.248, -0.047], [-4.247, 0.0, -0.047], [-4.247, 4.248, -0.047], [0.0, 0.0, -0.047], [0.0, 4.248, -0.047], [-10.618, 0.0, 1.5], [-10.618, 4.248, 1.5], [-6.371, 0.0, 1.5], [-6.371, 4.248, 1.5], [-2.124, 0.0, 1.5], [-2.124, 4.248, 1.5], [-10.618, -2.124, 3.048], [-10.618, 2.124, 3.048], [-6.371, -2.124, 3.048], [-6.371, 2.124, 3.048], [-2.124, 6.372, 3.048], [-2.124, 2.124, 3.048], [-8.495, -2.124, 4.501], [-8.495, 2.124, 4.501], [-4.247, 6.372, 4.501], [-4.247, 2.124, 4.501], [0.0, 6.372, 4.501], [0.0, 2.124, 4.501], [-8.495, 0.0, 5.954], [-8.495, 4.248, 5.954], [-4.247, 0.0, 5.954], [-4.247, 4.248, 5.954], [0.0, 0.0, 5.954], [0.0, 4.248, 5.954], [-10.618, 0.0, 7.501], [-10.618, 4.248, 7.501], [-6.371, 0.0, 7.501], [-6.371, 4.248, 7.501], [-2.124, 0.0, 7.501], [-2.124, 4.248, 7.501], [-10.615, -2.124, 9.047], [-10.616, 2.125, 9.041], [-6.364, -2.123, 9.055], [-6.387, 2.124, 9.057], [-2.135, 6.373, 9.041], [-2.138, 2.123, 9.046], [-12.745, 2.111, 10.472], [-12.747, -2.139, 10.48], [-8.491, -2.124, 10.506], [-4.258, 2.116, 10.507], [-4.238, 6.374, 10.516], [-8.514, 2.122, 10.52], [-12.741, -0.006, 11.917], [-12.746, 4.226, 11.921], [-4.242, 4.241, 11.961], [-8.5, 4.254, 11.971], [-8.499, -0.006, 11.976], [-4.259, 0.002, 11.982], [-6.365, 4.272, 13.52], [-2.093, 4.201, 13.515], [-10.65, 4.246, 13.522], [-10.654, -0.059, 13.525], [-2.1, -0.022, 13.524], [-6.382, 0.025, 13.552], [-10.552, 2.095, 15.055], [-2.248, 6.333, 15.073], [-6.828, -2.11, 15.082], [-5.928, 2.173, 15.09], [-1.583, 2.086, 15.08], [-11.208, -2.159, 15.105], [-5.093, -0.685, 17.478], [-7.743, 3.471, 17.492], [-12.737, 3.494, 17.481], [-0.072, 4.912, 17.48], [-2.629, 3.484, 17.516], [-7.71, 0.683, 17.528], [-10.117, -0.739, 17.534], [-2.666, 0.655, 17.535], [-10.162, 4.923, 17.547], [-0.067, 2.074, 17.635], [-5.15, 4.981, 17.722], [-5.135, 2.157, 17.773], [-7.563, -2.193, 17.779], [-10.212, 2.081, 17.796], [-2.729, 6.297, 17.797], [-0.014, 3.55, 19.79], [-0.062, 0.606, 19.794], [-5.158, 0.612, 19.847], [-7.658, -0.671, 19.86], [-2.566, -0.677, 19.864], [-7.727, 4.828, 19.879], [-10.253, 0.586, 19.872], [-10.233, 3.568, 19.877], [-2.575, 4.831, 19.886], [-5.123, 3.559, 19.908], [-0.05, 6.327, 19.87], [-5.154, 6.336, 19.895], [-2.597, 2.08, 19.905], [-10.223, -2.164, 19.904], [-7.687, 2.084, 19.924], [-6.414, 4.207, 22.138], [-3.867, -0.04, 22.125], [-11.524, 4.211, 22.109], [-8.963, -0.045, 22.126], [-1.308, 4.194, 22.111], [-6.434, -1.449, 22.11], [-3.88, 2.782, 22.116], [-11.536, -1.451, 22.08], [-8.989, 2.787, 22.106], [-1.327, 7.041, 22.089], [-6.391, 1.368, 22.107], [-3.848, 5.623, 22.1], [-11.504, 1.367, 22.088], [-8.943, -2.875, 22.106], [-1.286, 1.36, 22.081], [-7.689, -2.168, 24.345], [-5.141, 2.08, 24.348], [-0.041, 2.08, 24.33], [-10.241, 2.078, 24.337], [-2.589, 6.329, 24.335], [-7.718, 3.502, 24.347], [-5.164, -0.74, 24.349], [-0.07, 7.752, 24.335], [-10.268, -0.745, 24.339], [-2.612, 3.51, 24.34], [-5.108, 4.904, 24.351], [-2.558, 0.654, 24.34], [-10.213, 4.898, 24.344], [-7.662, 0.653, 24.353], [-0.014, 4.9, 24.341], [-7.708, 4.897, 26.587], [-5.172, 0.654, 26.594], [-0.064, 0.65, 26.572], [-10.259, 0.649, 26.589], [-2.618, 4.904, 26.582], [-5.114, 3.513, 26.595], [-2.559, -0.736, 26.586], [-10.196, 3.504, 26.591], [-7.654, -0.738, 26.595], [-0.008, 3.51, 26.579], [-7.687, 2.082, 26.611], [-5.142, 6.33, 26.609], [-0.04, 6.33, 26.596], [-10.231, -2.167, 26.603], [-2.591, 2.083, 26.596], [-6.423, 4.2, 28.822], [-3.876, -0.051, 28.802], [-11.516, 4.2, 28.791], [-8.952, -0.038, 28.814], [-1.313, 4.206, 28.788], [-6.411, -1.458, 28.858], [-3.856, 2.781, 28.825], [-11.503, -1.467, 28.829], [-8.941, 2.793, 28.854], [-1.299, 7.036, 28.835], [-6.434, 1.355, 28.862], [-3.874, 5.614, 28.84], [-11.526, 1.366, 28.84], [-8.956, -2.88, 28.835], [-1.318, 1.369, 28.818]]}, "structure_relaxed_in_r2scan": {"lattice_angstrom": [[0.0, 8.496, 0.0], [-12.742, -4.248, 0.0], [-4.955, -4.18, 49.145]], "species": ["Ta", "Ta", "Ta", "Ge", "Ge", "Ta", "Ge", "Ge", "Ta", "Ge", "Ge", "Ge", "Ge", "Ge", "Ge", "Ta", "Ta", "Ta", "Ta", "Ta", "Ge", "Ge", "Ge", "Ge", "Ge", "Ge", "Ge", "Ge", "Ge", "Ge", "P", "P", "P", "P", "P", "P", "P", "P", "In", "In", "In", "In", "In", "In", "As", "As", "As", "As", "As", "As", "In", "In", "In", "In", "In", "In", "P", "P", "P", "P", "P", "P", "In", "In", "In", "In", "In", "In", "As", "As", "As", "As", "As", "As", "In", "In", "In", "In", "In", "In", "P", "P", "P", "P", "P", "P", "In", "In", "In", "In", "In", "In", "As", "As", "As", "As", "As", "As", "In", "In", "In", "In", "In", "In", "P", "P", "P", "P", "P", "P", "In", "In", "In", "In", "In", "In", "As", "As", "As", "As", "As", "As", "In", "In", "In", "In", "In", "In", "P", "P", "P", "P", "P", "P", "In", "In", "In", "In", "In", "In", "As", "As", "As", "As", "As", "As", "In", "In", "In", "In", "In", "In", "Ge", "Ge", "Ge", "Ge", "Ge", "Ge", "Ge", "Ge", "Ge", "Ta", "P", "Ta", "Ta", "Ta", "Ta", "Ge", "Ge", "Ge", "Ge", "Ge", "Ge", "Ge", "Ge", "Ge", "Ge", "Ta", "Ta", "Ta", "Ta", "Ta", "Ta", "Ta", "Ta", "Ta", "Ta", "Ge", "Ge", "Ge", "Ge", "Ge", "Ge", "Ge", "Ge", "Ge", "Ge", "Ta", "Ta", "Ta", "Ta", "Ta", "Ge", "Ge", "Ge", "Ge", "Ge", "Ge", "Ge", "Ge", "Ge", "Ge", "Ge", "Ge", "Ge", "Ge", "Ge", "Ge", "Ge", "Ge", "Ge", "Ge", "Ta", "Ta", "Ta", "Ta", "Ta", "Ta", "Ta", "Ta", "Ta", "Ta", "Ge", "Ge", "Ge", "Ge", "Ge", "Ge", "Ge", "Ge", "Ge", "Ge"], "cartesian_positions_angstrom": [[-5.318, 6.283, -17.977], [-10.372, -2.22, -17.995], [-0.184, 6.275, -18.053], [-5.258, 0.591, -18.065], [-10.367, 0.585, -18.069], [-7.89, 2.035, -18.039], [-5.325, 3.49, -18.046], [-10.425, 3.484, -18.052], [-2.786, 2.04, -17.982], [-0.14, 0.566, -18.022], [-7.882, -0.755, -18.039], [-7.805, 4.81, -18.037], [-0.233, 3.503, -18.008], [-2.77, -0.78, -17.958], [-2.69, 4.815, -17.962], [-5.201, 2.031, -15.893], [-7.764, -2.23, -15.883], [-10.268, 2.026, -15.902], [-0.123, 2.028, -15.856], [-2.539, 6.259, -15.729], [-5.174, 4.787, -15.69], [-12.768, 0.585, -15.719], [-12.785, 3.474, -15.694], [-2.537, 0.559, -15.706], [-5.314, -0.697, -15.661], [-10.228, 4.741, -15.672], [-10.327, -0.685, -15.674], [-7.694, 0.592, -15.745], [-7.681, 3.422, -15.627], [-2.615, 3.448, -15.58], [-10.983, -2.212, -13.977], [-5.973, 6.282, -13.91], [-8.976, 2.167, -13.735], [-4.075, 2.184, -13.698], [-0.866, 6.399, -13.458], [-8.08, -2.115, -13.41], [-0.316, 2.135, -13.347], [-3.054, 6.423, -13.295], [-4.068, 0.101, -12.137], [-4.15, 4.27, -12.143], [-8.431, 0.147, -12.168], [-8.507, 4.168, -12.125], [-0.102, 4.323, -11.99], [-0.127, 8.465, -11.963], [-6.286, 0.04, -10.615], [-10.593, 0.029, -10.599], [-6.334, 4.22, -10.594], [-10.635, 4.233, -10.556], [-2.165, 4.232, -10.397], [-2.156, 0.036, -10.346], [-10.626, -2.108, -8.996], [-10.62, 2.117, -8.97], [-6.368, -2.117, -9.023], [-6.35, 2.123, -8.982], [-2.134, 6.365, -8.905], [-2.118, 2.149, -8.868], [-8.495, -2.124, -7.501], [-8.495, 2.124, -7.501], [-4.247, 6.372, -7.501], [-4.247, 2.124, -7.501], [0.0, 6.372, -7.501], [0.0, 2.124, -7.501], [-8.495, 0.0, -6.048], [-8.495, 4.248, -6.048], [-4.247, 0.0, -6.048], [-4.247, 4.248, -6.048], [0.0, 0.0, -6.048], [0.0, 4.248, -6.048], [-10.618, 0.0, -4.501], [-10.618, 4.248, -4.501], [-6.371, 0.0, -4.501], [-6.371, 4.248, -4.501], [-2.124, 0.0, -4.501], [-2.124, 4.248, -4.501], [-10.618, -2.124, -2.952], [-10.618, 2.124, -2.952], [-6.371, -2.124, -2.952], [-6.371, 2.124, -2.952], [-2.124, 6.372, -2.952], [-2.124, 2.124, -2.952], [-8.495, -2.124, -1.5], [-8.495, 2.124, -1.5], [-4.247, 6.372, -1.5], [-4.247, 2.124, -1.5], [0.0, 6.372, -1.5], [0.0, 2.124, -1.5], [-8.495, 0.0, -0.047], [-8.495, 4.248, -0.047], [-4.247, 0.0, -0.047], [-4.247, 4.248, -0.047], [0.0, 0.0, -0.047], [0.0, 4.248, -0.047], [-10.618, 0.0, 1.5], [-10.618, 4.248, 1.5], [-6.371, 0.0, 1.5], [-6.371, 4.248, 1.5], [-2.124, 0.0, 1.5], [-2.124, 4.248, 1.5], [-10.618, -2.124, 3.048], [-10.618, 2.124, 3.048], [-6.371, -2.124, 3.048], [-6.371, 2.124, 3.048], [-2.124, 6.372, 3.048], [-2.124, 2.124, 3.048], [-8.495, -2.124, 4.501], [-8.495, 2.124, 4.501], [-4.247, 6.372, 4.501], [-4.247, 2.124, 4.501], [0.0, 6.372, 4.501], [0.0, 2.124, 4.501], [-8.495, 0.0, 5.954], [-8.495, 4.248, 5.954], [-4.247, 0.0, 5.954], [-4.247, 4.248, 5.954], [0.0, 0.0, 5.954], [0.0, 4.248, 5.954], [-10.618, 0.0, 7.501], [-10.618, 4.248, 7.501], [-6.371, 0.0, 7.501], [-6.371, 4.248, 7.501], [-2.124, 0.0, 7.501], [-2.124, 4.248, 7.501], [-10.615, -2.124, 9.054], [-10.602, 2.124, 9.047], [-6.357, -2.124, 9.057], [-6.379, 2.123, 9.059], [-2.129, 6.372, 9.044], [-2.12, 2.122, 9.052], [-12.738, 2.113, 10.468], [-12.74, -2.136, 10.496], [-8.485, -2.124, 10.498], [-4.247, 2.112, 10.496], [-4.232, 6.37, 10.515], [-8.501, 2.128, 10.526], [-12.74, 0.007, 11.93], [-12.732, 4.214, 11.931], [-4.231, 4.23, 11.951], [-8.485, 4.265, 11.976], [-8.486, -0.012, 11.968], [-4.242, 0.002, 11.973], [-6.345, 4.269, 13.513], [-2.103, 4.198, 13.508], [-10.63, 4.258, 13.515], [-10.635, -0.064, 13.507], [-2.095, -0.011, 13.517], [-6.366, 0.016, 13.532], [-10.486, 2.088, 15.036], [-2.322, 6.336, 15.062], [-6.68, -2.117, 15.104], [-5.993, 2.154, 15.085], [-1.627, 2.092, 15.096], [-11.149, -2.149, 15.115], [-5.068, -0.652, 17.407], [-7.769, 3.328, 17.442], [-12.368, 3.587, 17.445], [-0.31, 5.11, 17.454], [-2.632, 3.385, 17.494], [-7.77, 0.615, 17.496], [-10.138, -0.755, 17.509], [-2.747, 0.649, 17.501], [-10.02, 5.041, 17.474], [-0.06, 2.084, 17.621], [-5.142, 5.009, 17.679], [-5.156, 2.16, 17.778], [-7.546, -2.22, 17.787], [-10.187, 2.072, 17.807], [-2.847, 6.266, 17.813], [-0.002, 3.586, 19.783], [-0.113, 0.609, 19.806], [-5.188, 0.61, 19.857], [-7.66, -0.697, 19.868], [-2.54, -0.683, 19.858], [-7.741, 4.807, 19.888], [-10.286, 0.597, 19.892], [-10.2, 3.576, 19.881], [-2.617, 4.828, 19.914], [-5.127, 3.571, 19.902], [-0.052, 6.344, 19.95], [-5.169, 6.34, 19.906], [-2.615, 2.078, 19.947], [-10.225, -2.163, 19.958], [-7.683, 2.062, 19.962], [-6.413, 4.208, 22.193], [-3.867, -0.027, 22.164], [-11.52, 4.223, 22.147], [-8.966, -0.048, 22.166], [-1.307, 4.21, 22.156], [-6.436, -1.441, 22.138], [-3.892, 2.805, 22.149], [-11.558, -1.434, 22.111], [-8.991, 2.8, 22.139], [-1.345, 7.063, 22.128], [-6.387, 1.356, 22.14], [-3.858, 5.63, 22.126], [-11.496, 1.366, 22.133], [-8.935, -2.887, 22.137], [-1.289, 1.365, 22.119], [-7.685, -2.166, 24.393], [-5.145, 2.082, 24.392], [-0.049, 2.086, 24.384], [-10.241, 2.085, 24.392], [-2.587, 6.331, 24.378], [-7.732, 3.506, 24.391], [-5.175, -0.734, 24.388], [-0.075, 7.762, 24.375], [-10.285, -0.738, 24.376], [-2.628, 3.522, 24.377], [-5.1, 4.91, 24.392], [-2.55, 0.658, 24.373], [-10.2, 4.904, 24.38], [-7.654, 0.654, 24.39], [-0.01, 4.909, 24.382], [-7.723, 4.888, 26.645], [-5.19, 0.648, 26.648], [-0.083, 0.643, 26.63], [-10.277, 0.644, 26.646], [-2.644, 4.902, 26.638], [-5.11, 3.523, 26.648], [-2.558, -0.721, 26.633], [-10.193, 3.52, 26.647], [-7.662, -0.728, 26.648], [-0.01, 3.528, 26.634], [-7.693, 2.083, 26.659], [-5.154, 6.331, 26.661], [-0.041, 6.337, 26.649], [-10.246, -2.166, 26.652], [-2.593, 2.09, 26.635], [-6.419, 4.205, 28.883], [-3.874, -0.043, 28.858], [-11.509, 4.209, 28.855], [-8.959, -0.038, 28.875], [-1.323, 4.206, 28.851], [-6.414, -1.446, 28.91], [-3.858, 2.808, 28.874], [-11.516, -1.446, 28.878], [-8.954, 2.799, 28.915], [-1.32, 7.041, 28.889], [-6.435, 1.357, 28.904], [-3.874, 5.622, 28.899], [-11.519, 1.38, 28.895], [-8.954, -2.884, 28.887], [-1.33, 1.358, 28.866]]}}, {"contact_face": "(10-10)", "contact_strains_percent": [6.9, 0.7], "area_angstrom2": 108.3, "formula": "As30Ge47In54P31Ta27", "electron_barrier_eV": 0.1, "hole_barrier_eV": 0.65, "interface_energy_J_per_m2": 0.93, "rough_electron_barriers_at_the_semiconductors_upper_and_lower_faces_from_the_field_in_its_middle_eV": [0.19, 0.01], "k_mesh": [4, 2, 1], "largest_force_eV_per_angstrom": 0.097, "relaxation_settled": true, "thickest_mixed_layer_angstrom": 0.4, "contact_atoms": 74, "contact_atoms_over_3.6_angstrom_from_the_semiconductors": 38, "structure_from_the_learned_potential": {"lattice_angstrom": [[0.0, 8.496, 0.0], [-12.742, 0.0, 0.0], [4.258, -3.574, 39.943]], "species": ["Ta", "Ta", "Ta", "Ge", "Ge", "Ge", "Ge", "Ge", "Ge", "Ge", "Ge", "Ge", "Ta", "Ta", "Ta", "Ta", "Ta", "Ta", "P", "Ge", "Ge", "P", "P", "P", "P", "P", "P", "In", "In", "In", "In", "In", "In", "As", "As", "As", "As", "As", "As", "In", "In", "In", "In", "In", "In", "P", "P", "P", "P", "P", "P", "In", "In", "In", "In", "In", "In", "As", "As", "As", "As", "As", "As", "In", "In", "In", "In", "In", "In", "P", "P", "P", "P", "P", "P", "In", "In", "In", "In", "In", "In", "As", "As", "As", "As", "As", "As", "In", "In", "In", "In", "In", "In", "P", "P", "P", "P", "P", "P", "In", "In", "In", "In", "In", "In", "As", "As", "As", "As", "As", "As", "In", "In", "In", "In", "In", "In", "P", "P", "P", "P", "P", "P", "In", "In", "In", "In", "In", "In", "As", "As", "As", "As", "As", "As", "Ta", "Ta", "Ta", "Ge", "Ge", "Ge", "Ge", "Ge", "Ge", "Ge", "Ge", "Ge", "Ta", "Ta", "Ta", "Ta", "Ta", "Ta", "Ge", "Ge", "Ge", "Ge", "Ge", "Ge", "Ge", "Ge", "Ge", "Ta", "Ta", "Ta", "Ge", "Ge", "Ge", "Ge", "Ge", "Ge", "Ge", "Ge", "Ge", "Ta", "Ta", "Ta", "Ta", "Ta", "Ta", "Ge", "Ge", "Ge", "Ge", "Ge", "Ge", "Ge", "Ge", "Ge"], "cartesian_positions_angstrom": [[-10.648, 4.252, -17.248], [-6.39, 7.153, -17.237], [-2.127, 1.356, -17.24], [-3.859, 5.933, -16.724], [-4.655, 2.572, -16.714], [-8.021, 3.147, -16.507], [-0.493, 5.364, -16.519], [-12.36, 0.203, -16.383], [-8.894, 8.306, -16.374], [-4.254, 0.004, -15.936], [-0.173, 2.817, -15.882], [-8.338, 5.698, -15.861], [-5.783, 4.686, -15.31], [-2.731, 3.827, -15.318], [-10.354, 1.913, -15.168], [-10.904, 6.595, -15.172], [-6.603, 1.317, -15.189], [-1.91, 7.191, -15.198], [-10.626, 4.256, -14.77], [-6.523, 7.182, -14.367], [-1.98, 1.332, -14.37], [-4.836, 2.767, -13.955], [-3.676, 5.743, -13.953], [-8.88, 6.488, -13.491], [-12.376, 2.023, -13.493], [-0.092, 6.533, -13.48], [-8.423, 1.98, -13.474], [-4.241, 8.504, -12.576], [-8.488, 4.223, -12.158], [-12.752, 4.29, -12.16], [-8.498, 0.044, -11.858], [0.017, -0.027, -11.862], [-4.24, 4.254, -11.879], [-6.213, 8.501, -10.584], [-10.62, 4.252, -10.568], [-2.269, 0.006, -10.584], [-6.432, 4.316, -10.477], [-2.055, 4.191, -10.468], [-10.613, 8.498, -10.348], [-10.616, 6.314, -8.928], [-10.623, 2.189, -8.929], [-6.364, 6.447, -8.943], [-6.365, 2.117, -8.981], [-2.13, 6.394, -8.98], [-2.131, 2.057, -8.941], [-8.495, 6.372, -7.501], [-8.495, 2.124, -7.501], [-4.247, 6.372, -7.501], [-4.247, 2.124, -7.501], [0.0, 6.372, -7.501], [0.0, 2.124, -7.501], [-8.495, 8.496, -6.048], [-8.495, 4.248, -6.048], [-4.247, 8.496, -6.048], [-4.247, 4.248, -6.048], [0.0, 0.0, -6.048], [0.0, 4.248, -6.048], [-10.618, 8.496, -4.501], [-10.618, 4.248, -4.501], [-6.371, 8.496, -4.501], [-6.371, 4.248, -4.501], [-2.124, 8.496, -4.501], [-2.124, 4.248, -4.501], [-10.618, 6.372, -2.952], [-10.618, 2.124, -2.952], [-6.371, 6.372, -2.952], [-6.371, 2.124, -2.952], [-2.124, 6.372, -2.952], [-2.124, 2.124, -2.952], [-8.495, 6.372, -1.5], [-8.495, 2.124, -1.5], [-4.247, 6.372, -1.5], [-4.247, 2.124, -1.5], [0.0, 6.372, -1.5], [0.0, 2.124, -1.5], [-8.495, 8.496, -0.047], [-8.495, 4.248, -0.047], [-4.247, 8.496, -0.047], [-4.247, 4.248, -0.047], [0.0, 0.0, -0.047], [0.0, 4.248, -0.047], [-10.618, 8.496, 1.5], [-10.618, 4.248, 1.5], [-6.371, 8.496, 1.5], [-6.371, 4.248, 1.5], [-2.124, 8.496, 1.5], [-2.124, 4.248, 1.5], [-10.618, 6.372, 3.048], [-10.618, 2.124, 3.048], [-6.371, 6.372, 3.048], [-6.371, 2.124, 3.048], [-2.124, 6.372, 3.048], [-2.124, 2.124, 3.048], [-8.495, 6.372, 4.501], [-8.495, 2.124, 4.501], [-4.247, 6.372, 4.501], [-4.247, 2.124, 4.501], [0.0, 6.372, 4.501], [0.0, 2.124, 4.501], [-8.495, 8.496, 5.954], [-8.495, 4.248, 5.954], [-4.247, 8.496, 5.954], [-4.247, 4.248, 5.954], [0.0, 0.0, 5.954], [0.0, 4.248, 5.954], [-10.618, 8.496, 7.501], [-10.618, 4.248, 7.501], [-6.371, 8.496, 7.501], [-6.371, 4.248, 7.501], [-2.124, 8.496, 7.501], [-2.124, 4.248, 7.501], [-10.622, 6.372, 9.114], [-10.62, 2.124, 9.002], [-6.344, 6.36, 9.093], [-6.37, 2.129, 8.992], [-2.16, 6.384, 9.094], [-2.127, 2.12, 8.993], [-8.491, 1.992, 10.393], [-0.004, 2.237, 10.395], [-4.249, 2.121, 10.413], [-0.038, 6.371, 10.596], [-8.463, 6.354, 10.596], [-4.253, 6.369, 10.641], [-8.414, 4.086, 11.847], [-0.084, 0.141, 11.846], [-3.917, 4.122, 12.022], [-4.602, 0.119, 12.015], [-8.148, 0.039, 12.091], [-0.35, 4.19, 12.093], [-10.592, 4.015, 13.441], [-10.643, 0.152, 13.436], [-2.051, 1.171, 13.491], [-6.449, 3.052, 13.506], [-2.212, 6.234, 13.699], [-6.284, 6.472, 13.713], [-6.345, 0.562, 14.401], [-2.161, 3.652, 14.398], [-10.612, 6.334, 14.565], [-3.813, 8.027, 14.884], [-8.128, 5.225, 14.922], [-8.804, 1.797, 14.891], [-4.68, 4.666, 14.91], [-12.434, 2.398, 14.882], [-0.353, 7.463, 14.912], [-4.254, 2.097, 15.611], [-8.488, 7.748, 15.686], [-12.745, 4.933, 15.678], [-10.228, 3.705, 16.254], [-11.011, 0.473, 16.234], [-1.781, 0.929, 16.279], [-6.735, 3.281, 16.305], [-2.491, 6.108, 16.378], [-6.014, 6.586, 16.393], [-6.338, 0.686, 17.122], [-2.162, 3.515, 17.119], [-10.619, 6.332, 17.208], [-0.362, 7.556, 17.71], [-8.808, 1.858, 17.722], [-4.58, 4.706, 17.781], [-3.922, 7.991, 17.762], [-12.416, 2.33, 17.694], [-8.133, 5.132, 17.761], [-4.253, 2.1, 18.486], [-0.013, 4.94, 18.479], [-8.492, 7.746, 18.488], [-1.744, 0.937, 19.108], [-10.228, 3.73, 19.109], [-5.988, 6.576, 19.182], [-2.514, 6.126, 19.165], [-11.002, 0.432, 19.081], [-6.753, 3.271, 19.158], [-6.371, 0.68, 19.858], [-2.14, 3.522, 19.87], [-10.604, 6.329, 19.879], [-4.596, 4.702, 20.621], [-0.328, 7.506, 20.498], [-8.838, 1.814, 20.57], [-3.917, 8.049, 20.602], [-12.411, 2.355, 20.485], [-8.151, 5.15, 20.606], [-4.263, 2.138, 21.32], [-0.002, 4.926, 21.318], [-8.481, 7.719, 21.321], [-2.505, 6.141, 21.979], [-10.948, 0.426, 21.889], [-6.698, 3.309, 22.032], [-6.036, 6.546, 22.042], [-1.79, 0.932, 21.903], [-10.232, 3.715, 21.96]]}, "structure_relaxed_in_r2scan": {"lattice_angstrom": [[0.0, 8.496, 0.0], [-12.742, 0.0, 0.0], [4.259, -3.564, 39.987]], "species": ["Ta", "Ta", "Ta", "Ge", "Ge", "Ge", "Ge", "Ge", "Ge", "Ge", "Ge", "Ge", "Ta", "Ta", "Ta", "Ta", "Ta", "Ta", "P", "Ge", "Ge", "P", "P", "P", "P", "P", "P", "In", "In", "In", "In", "In", "In", "As", "As", "As", "As", "As", "As", "In", "In", "In", "In", "In", "In", "P", "P", "P", "P", "P", "P", "In", "In", "In", "In", "In", "In", "As", "As", "As", "As", "As", "As", "In", "In", "In", "In", "In", "In", "P", "P", "P", "P", "P", "P", "In", "In", "In", "In", "In", "In", "As", "As", "As", "As", "As", "As", "In", "In", "In", "In", "In", "In", "P", "P", "P", "P", "P", "P", "In", "In", "In", "In", "In", "In", "As", "As", "As", "As", "As", "As", "In", "In", "In", "In", "In", "In", "P", "P", "P", "P", "P", "P", "In", "In", "In", "In", "In", "In", "As", "As", "As", "As", "As", "As", "Ta", "Ta", "Ta", "Ge", "Ge", "Ge", "Ge", "Ge", "Ge", "Ge", "Ge", "Ge", "Ta", "Ta", "Ta", "Ta", "Ta", "Ta", "Ge", "Ge", "Ge", "Ge", "Ge", "Ge", "Ge", "Ge", "Ge", "Ta", "Ta", "Ta", "Ge", "Ge", "Ge", "Ge", "Ge", "Ge", "Ge", "Ge", "Ge", "Ta", "Ta", "Ta", "Ta", "Ta", "Ta", "Ge", "Ge", "Ge", "Ge", "Ge", "Ge", "Ge", "Ge", "Ge"], "cartesian_positions_angstrom": [[-10.664, 4.229, -17.296], [-6.406, 7.155, -17.261], [-2.112, 1.334, -17.264], [-3.908, 5.978, -16.696], [-4.608, 2.512, -16.687], [-8.032, 3.097, -16.5], [-0.476, 5.389, -16.517], [-12.345, 0.204, -16.378], [-8.907, 8.282, -16.376], [-4.255, -0.008, -15.924], [-0.177, 2.841, -15.958], [-8.338, 5.647, -15.946], [-5.771, 4.584, -15.291], [-2.744, 3.906, -15.303], [-10.332, 1.907, -15.194], [-10.901, 6.582, -15.19], [-6.584, 1.244, -15.209], [-1.919, 7.238, -15.218], [-10.589, 4.253, -14.806], [-6.539, 7.078, -14.417], [-1.987, 1.398, -14.438], [-4.884, 2.749, -13.88], [-3.611, 5.738, -13.893], [-8.872, 6.484, -13.48], [-12.368, 2.06, -13.516], [-0.088, 6.575, -13.496], [-8.41, 1.929, -13.487], [-4.257, 8.522, -12.677], [-8.477, 4.195, -12.184], [-12.757, 4.324, -12.177], [-8.504, 0.012, -11.848], [0.007, 0.008, -11.868], [-4.249, 4.251, -11.849], [-6.19, 8.491, -10.613], [-10.617, 4.252, -10.591], [-2.305, 0.019, -10.623], [-6.452, 4.304, -10.469], [-2.045, 4.203, -10.47], [-10.626, 8.503, -10.345], [-10.616, 6.306, -8.938], [-10.622, 2.2, -8.936], [-6.362, 6.439, -8.951], [-6.362, 2.104, -8.99], [-2.132, 6.405, -8.992], [-2.132, 2.064, -8.953], [-8.495, 6.372, -7.501], [-8.495, 2.124, -7.501], [-4.247, 6.372, -7.501], [-4.247, 2.124, -7.501], [0.0, 6.372, -7.501], [0.0, 2.124, -7.501], [-8.495, 8.496, -6.048], [-8.495, 4.248, -6.048], [-4.247, 8.496, -6.048], [-4.247, 4.248, -6.048], [0.0, 0.0, -6.048], [0.0, 4.248, -6.048], [-10.618, 8.496, -4.501], [-10.618, 4.248, -4.501], [-6.371, 8.496, -4.501], [-6.371, 4.248, -4.501], [-2.124, 8.496, -4.501], [-2.124, 4.248, -4.501], [-10.618, 6.372, -2.952], [-10.618, 2.124, -2.952], [-6.371, 6.372, -2.952], [-6.371, 2.124, -2.952], [-2.124, 6.372, -2.952], [-2.124, 2.124, -2.952], [-8.495, 6.372, -1.5], [-8.495, 2.124, -1.5], [-4.247, 6.372, -1.5], [-4.247, 2.124, -1.5], [0.0, 6.372, -1.5], [0.0, 2.124, -1.5], [-8.495, 8.496, -0.047], [-8.495, 4.248, -0.047], [-4.247, 8.496, -0.047], [-4.247, 4.248, -0.047], [0.0, 0.0, -0.047], [0.0, 4.248, -0.047], [-10.618, 8.496, 1.5], [-10.618, 4.248, 1.5], [-6.371, 8.496, 1.5], [-6.371, 4.248, 1.5], [-2.124, 8.496, 1.5], [-2.124, 4.248, 1.5], [-10.618, 6.372, 3.048], [-10.618, 2.124, 3.048], [-6.371, 6.372, 3.048], [-6.371, 2.124, 3.048], [-2.124, 6.372, 3.048], [-2.124, 2.124, 3.048], [-8.495, 6.372, 4.501], [-8.495, 2.124, 4.501], [-4.247, 6.372, 4.501], [-4.247, 2.124, 4.501], [0.0, 6.372, 4.501], [0.0, 2.124, 4.501], [-8.495, 8.496, 5.954], [-8.495, 4.248, 5.954], [-4.247, 8.496, 5.954], [-4.247, 4.248, 5.954], [0.0, 0.0, 5.954], [0.0, 4.248, 5.954], [-10.618, 8.496, 7.501], [-10.618, 4.248, 7.501], [-6.371, 8.496, 7.501], [-6.371, 4.248, 7.501], [-2.124, 8.496, 7.501], [-2.124, 4.248, 7.501], [-10.618, 6.371, 9.127], [-10.617, 2.124, 9.002], [-6.333, 6.362, 9.096], [-6.37, 2.13, 9.005], [-2.164, 6.38, 9.096], [-2.126, 2.118, 9.007], [-8.498, 2.004, 10.399], [0.006, 2.231, 10.401], [-4.25, 2.12, 10.434], [-0.054, 6.351, 10.597], [-8.441, 6.379, 10.598], [-4.248, 6.368, 10.652], [-8.389, 4.103, 11.834], [-0.104, 0.128, 11.832], [-3.906, 4.114, 12.033], [-4.593, 0.124, 12.035], [-8.145, 0.066, 12.112], [-0.348, 4.166, 12.114], [-10.577, 4.047, 13.406], [-10.651, 0.141, 13.396], [-2.077, 1.142, 13.461], [-6.433, 3.078, 13.484], [-2.197, 6.173, 13.662], [-6.309, 6.54, 13.665], [-6.366, 0.591, 14.403], [-2.134, 3.625, 14.4], [-10.615, 6.346, 14.554], [-3.813, 8.015, 14.906], [-8.121, 5.215, 14.909], [-8.86, 1.817, 14.907], [-4.688, 4.684, 14.907], [-12.379, 2.388, 14.899], [-0.372, 7.488, 14.9], [-4.254, 2.103, 15.644], [-8.48, 7.759, 15.736], [-12.752, 4.938, 15.725], [-10.238, 3.775, 16.241], [-10.995, 0.425, 16.229], [-1.787, 0.918, 16.259], [-6.722, 3.3, 16.286], [-2.5, 6.119, 16.367], [-5.995, 6.578, 16.372], [-6.351, 0.698, 17.108], [-2.157, 3.512, 17.11], [-10.608, 6.343, 17.208], [-0.332, 7.56, 17.743], [-8.802, 1.894, 17.744], [-4.571, 4.721, 17.809], [-3.937, 7.981, 17.8], [-12.427, 2.303, 17.71], [-8.153, 5.132, 17.792], [-4.256, 2.108, 18.511], [0.003, 4.935, 18.53], [-8.488, 7.752, 18.53], [-1.744, 0.935, 19.131], [-10.257, 3.745, 19.129], [-6.01, 6.582, 19.196], [-2.485, 6.122, 19.17], [-10.98, 0.435, 19.114], [-6.746, 3.271, 19.182], [-6.376, 0.686, 19.873], [-2.121, 3.515, 19.894], [-10.619, 6.339, 19.912], [-4.575, 4.7, 20.621], [-0.335, 7.515, 20.526], [-8.83, 1.854, 20.593], [-3.947, 8.013, 20.63], [-12.39, 2.339, 20.499], [-8.152, 5.147, 20.622], [-4.238, 2.132, 21.314], [-0.004, 4.927, 21.339], [-8.498, 7.728, 21.314], [-2.493, 6.146, 22.015], [-10.95, 0.444, 21.963], [-6.706, 3.309, 22.081], [-6.024, 6.541, 22.076], [-1.792, 0.916, 21.971], [-10.236, 3.716, 22.005]]}}, {"contact_face": "(10-10)", "contact_strains_percent": [6.9, 0.7], "area_angstrom2": 108.3, "formula": "As31Ge59In54P30Ta33", "electron_barrier_eV": -0.06, "hole_barrier_eV": 0.81, "interface_energy_J_per_m2": 0.96, "rough_electron_barriers_at_the_semiconductors_upper_and_lower_faces_from_the_field_in_its_middle_eV": [0.01, -0.12], "k_mesh": [4, 2, 1], "largest_force_eV_per_angstrom": 0.027, "relaxation_settled": true, "thickest_mixed_layer_angstrom": 0.0, "contact_atoms": 92, "contact_atoms_over_3.6_angstrom_from_the_semiconductors": 57, "structure_from_the_learned_potential": {"lattice_angstrom": [[0.0, 8.496, 0.0], [-12.742, 0.0, 0.0], [-1.43, 1.931, 43.548]], "species": ["Ta", "Ta", "Ta", "Ge", "Ge", "Ge", "Ge", "Ge", "Ge", "Ge", "Ge", "Ta", "Ta", "Ta", "Ta", "Ta", "Ta", "Ge", "Ge", "Ge", "P", "P", "P", "P", "P", "P", "In", "In", "In", "In", "In", "In", "As", "As", "As", "As", "As", "As", "In", "In", "In", "In", "In", "In", "P", "P", "P", "P", "P", "P", "In", "In", "In", "In", "In", "In", "As", "As", "As", "As", "As", "As", "In", "In", "In", "In", "In", "In", "P", "P", "P", "P", "P", "P", "In", "In", "In", "In", "In", "In", "As", "As", "As", "As", "As", "As", "In", "In", "In", "In", "In", "In", "P", "P", "P", "P", "P", "P", "In", "In", "In", "In", "In", "In", "As", "As", "As", "As", "As", "As", "In", "In", "In", "In", "In", "In", "P", "P", "P", "P", "P", "P", "In", "In", "In", "In", "In", "In", "As", "As", "As", "As", "As", "As", "As", "Ge", "Ge", "Ge", "Ta", "Ta", "Ta", "Ta", "Ta", "Ta", "Ge", "Ge", "Ge", "Ge", "Ge", "Ge", "Ge", "Ge", "Ge", "Ta", "Ta", "Ta", "Ge", "Ge", "Ge", "Ge", "Ge", "Ge", "Ge", "Ge", "Ge", "Ta", "Ta", "Ta", "Ta", "Ta", "Ta", "Ge", "Ge", "Ge", "Ge", "Ge", "Ge", "Ge", "Ge", "Ge", "Ta", "Ta", "Ta", "Ge", "Ge", "Ge", "Ge", "Ge", "Ge", "Ge", "Ge", "Ge", "Ta", "Ta", "Ta", "Ta", "Ta", "Ta", "Ge", "Ge", "Ge", "Ge", "Ge", "Ge", "Ge", "Ge", "Ge"], "cartesian_positions_angstrom": [[-0.79, 3.703, -17.417], [-9.148, 0.942, -17.376], [-4.914, 6.567, -17.346], [-1.038, 1.081, -16.799], [-0.326, 6.273, -16.697], [-9.594, 6.934, -16.5], [-8.912, 3.445, -16.4], [-5.169, 4.081, -16.405], [-4.575, 0.526, -16.347], [-2.642, 5.037, -15.754], [-7.228, 8.124, -15.713], [-7.622, 5.418, -15.268], [-11.951, 8.316, -15.308], [-3.019, 2.396, -15.292], [-6.523, 2.186, -15.186], [-2.15, 7.664, -15.225], [-11.026, 5.169, -15.119], [-12.61, 2.839, -15.04], [-10.165, 1.777, -14.924], [-5.431, 6.436, -14.652], [-1.186, 1.168, -13.879], [-0.163, 6.594, -13.813], [-9.208, 6.014, -13.497], [-4.695, 2.339, -13.444], [-8.323, 1.935, -13.435], [-3.679, 6.849, -13.294], [-12.416, 4.307, -12.399], [-8.719, 8.241, -12.126], [-4.028, 4.467, -12.119], [-8.349, 4.087, -12.004], [-4.432, 0.322, -11.875], [-0.173, 8.33, -11.858], [-1.848, 4.26, -10.683], [-6.199, 4.304, -10.535], [-10.535, 4.219, -10.512], [-6.6, 8.453, -10.491], [-10.726, 0.015, -10.463], [-2.282, 0.034, -10.352], [-10.624, 6.351, -8.945], [-10.626, 2.147, -8.919], [-6.372, 6.369, -8.927], [-6.38, 2.142, -8.976], [-2.117, 6.314, -8.958], [-2.097, 2.217, -8.95], [-8.495, 6.372, -7.501], [-8.495, 2.124, -7.501], [-4.247, 6.372, -7.501], [-4.247, 2.124, -7.501], [0.0, 6.372, -7.501], [0.0, 2.124, -7.501], [-8.495, 8.496, -6.048], [-8.495, 4.248, -6.048], [-4.247, 8.496, -6.048], [-4.247, 4.248, -6.048], [0.0, 0.0, -6.048], [0.0, 4.248, -6.048], [-10.618, 8.496, -4.501], [-10.618, 4.248, -4.501], [-6.371, 8.496, -4.501], [-6.371, 4.248, -4.501], [-2.124, 8.496, -4.501], [-2.124, 4.248, -4.501], [-10.618, 6.372, -2.952], [-10.618, 2.124, -2.952], [-6.371, 6.372, -2.952], [-6.371, 2.124, -2.952], [-2.124, 6.372, -2.952], [-2.124, 2.124, -2.952], [-8.495, 6.372, -1.5], [-8.495, 2.124, -1.5], [-4.247, 6.372, -1.5], [-4.247, 2.124, -1.5], [0.0, 6.372, -1.5], [0.0, 2.124, -1.5], [-8.495, 8.496, -0.047], [-8.495, 4.248, -0.047], [-4.247, 8.496, -0.047], [-4.247, 4.248, -0.047], [0.0, 0.0, -0.047], [0.0, 4.248, -0.047], [-10.618, 8.496, 1.5], [-10.618, 4.248, 1.5], [-6.371, 8.496, 1.5], [-6.371, 4.248, 1.5], [-2.124, 8.496, 1.5], [-2.124, 4.248, 1.5], [-10.618, 6.372, 3.048], [-10.618, 2.124, 3.048], [-6.371, 6.372, 3.048], [-6.371, 2.124, 3.048], [-2.124, 6.372, 3.048], [-2.124, 2.124, 3.048], [-8.495, 6.372, 4.501], [-8.495, 2.124, 4.501], [-4.247, 6.372, 4.501], [-4.247, 2.124, 4.501], [0.0, 6.372, 4.501], [0.0, 2.124, 4.501], [-8.495, 8.496, 5.954], [-8.495, 4.248, 5.954], [-4.247, 8.496, 5.954], [-4.247, 4.248, 5.954], [0.0, 0.0, 5.954], [0.0, 4.248, 5.954], [-10.618, 8.496, 7.501], [-10.618, 4.248, 7.501], [-6.371, 8.496, 7.501], [-6.371, 4.248, 7.501], [-2.124, 8.496, 7.501], [-2.124, 4.248, 7.501], [-10.587, 6.374, 9.054], [-10.592, 2.114, 9.044], [-6.322, 6.366, 9.021], [-6.429, 2.13, 9.022], [-2.156, 6.382, 9.044], [-2.164, 2.123, 9.054], [-8.428, 6.21, 10.476], [-4.322, 2.274, 10.479], [-0.018, 6.395, 10.488], [-12.73, 2.083, 10.488], [-8.502, 1.94, 10.558], [-4.246, 6.543, 10.554], [-4.919, 0.212, 11.908], [-7.847, 8.264, 11.915], [-8.28, 4.077, 11.94], [-0.004, 4.238, 11.919], [-4.477, 4.411, 11.938], [-12.741, 8.487, 12.023], [-10.48, 4.327, 13.368], [-2.273, 4.154, 13.361], [-6.378, 4.245, 13.769], [-3.796, 1.111, 14.285], [-8.951, 7.366, 14.298], [-0.441, 1.472, 14.327], [-12.31, 6.997, 14.328], [-6.365, 8.49, 14.897], [-10.687, 2.604, 14.996], [-2.046, 5.872, 14.989], [-10.403, 5.577, 15.698], [-2.351, 2.906, 15.688], [-6.836, 6.053, 15.711], [-5.929, 2.435, 15.713], [-10.96, 0.176, 15.804], [-1.801, 8.305, 15.801], [-8.446, 1.415, 16.264], [-4.306, 7.057, 16.275], [-12.746, 4.24, 16.371], [-8.232, 4.006, 16.807], [-4.525, 4.468, 16.817], [-3.877, 1.132, 17.157], [-8.883, 7.348, 17.174], [-12.363, 6.822, 17.233], [-0.393, 1.662, 17.228], [-10.621, 2.866, 17.772], [-2.141, 5.622, 17.765], [-6.384, -0.004, 17.798], [-6.715, 5.814, 18.428], [-10.926, 0.242, 18.541], [-2.499, 3.045, 18.499], [-10.26, 5.435, 18.52], [-1.832, 8.246, 18.534], [-6.05, 2.66, 18.428], [-8.471, 1.457, 19.103], [-0.004, 4.245, 19.136], [-4.29, 7.024, 19.095], [-8.838, 7.347, 19.942], [-0.339, 1.663, 19.949], [-4.598, 4.467, 19.884], [-12.41, 6.828, 19.963], [-3.942, 1.127, 19.923], [-8.169, 4.018, 19.901], [-6.386, 8.481, 20.613], [-10.616, 2.829, 20.621], [-2.136, 5.654, 20.607], [-10.236, 5.425, 21.363], [-1.743, 8.24, 21.339], [-5.998, 2.583, 21.319], [-11.007, 0.237, 21.366], [-2.519, 3.051, 21.311], [-6.765, 5.894, 21.33], [-8.51, 1.415, 21.995], [-0.005, 4.256, 22.014], [-4.262, 7.072, 21.977], [-8.831, 7.306, 22.753], [-0.334, 1.65, 22.729], [-4.591, 4.464, 22.691], [-12.422, 6.849, 22.771], [-3.94, 1.172, 22.715], [-8.16, 4.011, 22.723], [-10.611, 2.83, 23.397], [-2.132, 5.663, 23.37], [-6.392, 8.483, 23.397], [-10.982, 0.24, 24.149], [-2.492, 3.079, 24.068], [-6.742, 5.9, 24.121], [-1.787, 8.255, 24.101], [-6.027, 2.566, 24.103], [-10.268, 5.41, 24.179], [-8.477, 1.446, 24.964], [-0.006, 4.274, 24.915], [-4.275, 7.036, 24.905], [-12.323, 6.812, 25.684], [-3.887, 1.122, 25.529], [-8.067, 4.072, 25.619], [-0.361, 1.693, 25.534], [-4.716, 4.412, 25.564], [-8.904, 7.365, 25.594]]}, "structure_relaxed_in_r2scan": {"lattice_angstrom": [[0.0, 8.496, 0.0], [-12.742, 0.0, 0.0], [-1.45, 1.966, 43.613]], "species": ["Ta", "Ta", "Ta", "Ge", "Ge", "Ge", "Ge", "Ge", "Ge", "Ge", "Ge", "Ta", "Ta", "Ta", "Ta", "Ta", "Ta", "Ge", "Ge", "Ge", "P", "P", "P", "P", "P", "P", "In", "In", "In", "In", "In", "In", "As", "As", "As", "As", "As", "As", "In", "In", "In", "In", "In", "In", "P", "P", "P", "P", "P", "P", "In", "In", "In", "In", "In", "In", "As", "As", "As", "As", "As", "As", "In", "In", "In", "In", "In", "In", "P", "P", "P", "P", "P", "P", "In", "In", "In", "In", "In", "In", "As", "As", "As", "As", "As", "As", "In", "In", "In", "In", "In", "In", "P", "P", "P", "P", "P", "P", "In", "In", "In", "In", "In", "In", "As", "As", "As", "As", "As", "As", "In", "In", "In", "In", "In", "In", "P", "P", "P", "P", "P", "P", "In", "In", "In", "In", "In", "In", "As", "As", "As", "As", "As", "As", "As", "Ge", "Ge", "Ge", "Ta", "Ta", "Ta", "Ta", "Ta", "Ta", "Ge", "Ge", "Ge", "Ge", "Ge", "Ge", "Ge", "Ge", "Ge", "Ta", "Ta", "Ta", "Ge", "Ge", "Ge", "Ge", "Ge", "Ge", "Ge", "Ge", "Ge", "Ta", "Ta", "Ta", "Ta", "Ta", "Ta", "Ge", "Ge", "Ge", "Ge", "Ge", "Ge", "Ge", "Ge", "Ge", "Ta", "Ta", "Ta", "Ge", "Ge", "Ge", "Ge", "Ge", "Ge", "Ge", "Ge", "Ge", "Ta", "Ta", "Ta", "Ta", "Ta", "Ta", "Ge", "Ge", "Ge", "Ge", "Ge", "Ge", "Ge", "Ge", "Ge"], "cartesian_positions_angstrom": [[-0.727, 3.715, -17.48], [-9.109, 0.855, -17.475], [-4.895, 6.518, -17.411], [-0.982, 1.09, -16.828], [-0.365, 6.252, -16.685], [-9.543, 6.86, -16.544], [-8.943, 3.446, -16.536], [-5.128, 4.003, -16.493], [-4.596, 0.523, -16.458], [-2.674, 5.004, -15.861], [-7.15, 8.094, -15.84], [-7.584, 5.335, -15.335], [-11.888, 8.296, -15.346], [-3.078, 2.34, -15.347], [-6.515, 2.179, -15.219], [-2.167, 7.707, -15.279], [-11.049, 5.146, -15.155], [-12.48, 2.757, -15.15], [-10.056, 1.745, -15.043], [-5.482, 6.36, -14.598], [-1.149, 1.21, -13.96], [-0.186, 6.618, -13.877], [-9.177, 5.964, -13.551], [-4.683, 2.325, -13.454], [-8.332, 1.943, -13.465], [-3.693, 6.843, -13.357], [-12.4, 4.309, -12.466], [-8.663, 8.197, -12.188], [-4.072, 4.466, -12.109], [-8.423, 4.066, -11.976], [-4.393, 0.298, -11.88], [-0.138, 8.376, -11.942], [-1.849, 4.267, -10.708], [-6.244, 4.305, -10.535], [-10.596, 4.193, -10.485], [-6.577, 8.46, -10.508], [-10.685, -0.014, -10.515], [-2.231, 0.045, -10.38], [-10.625, 6.345, -8.96], [-10.628, 2.096, -8.934], [-6.375, 6.376, -8.934], [-6.382, 2.142, -8.986], [-2.116, 6.318, -8.985], [-2.091, 2.231, -8.972], [-8.495, 6.372, -7.501], [-8.495, 2.124, -7.501], [-4.247, 6.372, -7.501], [-4.247, 2.124, -7.501], [0.0, 6.372, -7.501], [0.0, 2.124, -7.501], [-8.495, 8.496, -6.048], [-8.495, 4.248, -6.048], [-4.247, 8.496, -6.048], [-4.247, 4.248, -6.048], [0.0, 0.0, -6.048], [0.0, 4.248, -6.048], [-10.618, 8.496, -4.501], [-10.618, 4.248, -4.501], [-6.371, 8.496, -4.501], [-6.371, 4.248, -4.501], [-2.124, 8.496, -4.501], [-2.124, 4.248, -4.501], [-10.618, 6.372, -2.952], [-10.618, 2.124, -2.952], [-6.371, 6.372, -2.952], [-6.371, 2.124, -2.952], [-2.124, 6.372, -2.952], [-2.124, 2.124, -2.952], [-8.495, 6.372, -1.5], [-8.495, 2.124, -1.5], [-4.247, 6.372, -1.5], [-4.247, 2.124, -1.5], [0.0, 6.372, -1.5], [0.0, 2.124, -1.5], [-8.495, 8.496, -0.047], [-8.495, 4.248, -0.047], [-4.247, 8.496, -0.047], [-4.247, 4.248, -0.047], [0.0, 0.0, -0.047], [0.0, 4.248, -0.047], [-10.618, 8.496, 1.5], [-10.618, 4.248, 1.5], [-6.371, 8.496, 1.5], [-6.371, 4.248, 1.5], [-2.124, 8.496, 1.5], [-2.124, 4.248, 1.5], [-10.618, 6.372, 3.048], [-10.618, 2.124, 3.048], [-6.371, 6.372, 3.048], [-6.371, 2.124, 3.048], [-2.124, 6.372, 3.048], [-2.124, 2.124, 3.048], [-8.495, 6.372, 4.501], [-8.495, 2.124, 4.501], [-4.247, 6.372, 4.501], [-4.247, 2.124, 4.501], [0.0, 6.372, 4.501], [0.0, 2.124, 4.501], [-8.495, 8.496, 5.954], [-8.495, 4.248, 5.954], [-4.247, 8.496, 5.954], [-4.247, 4.248, 5.954], [0.0, 0.0, 5.954], [0.0, 4.248, 5.954], [-10.618, 8.496, 7.501], [-10.618, 4.248, 7.501], [-6.371, 8.496, 7.501], [-6.371, 4.248, 7.501], [-2.124, 8.496, 7.501], [-2.124, 4.248, 7.501], [-10.58, 6.374, 9.064], [-10.582, 2.116, 9.062], [-6.339, 6.364, 9.04], [-6.407, 2.132, 9.04], [-2.163, 6.38, 9.061], [-2.164, 2.122, 9.064], [-8.441, 6.241, 10.503], [-4.304, 2.254, 10.502], [-0.012, 6.393, 10.498], [-12.732, 2.101, 10.497], [-8.487, 1.964, 10.572], [-4.258, 6.529, 10.572], [-4.92, 0.191, 11.955], [-7.824, 8.301, 11.958], [-8.27, 4.1, 11.967], [-0.0, 4.247, 11.943], [-4.477, 4.392, 11.967], [-12.746, 8.494, 12.034], [-10.495, 4.306, 13.403], [-2.25, 4.182, 13.399], [-6.373, 4.243, 13.806], [-3.808, 1.091, 14.318], [-8.937, 7.398, 14.325], [-0.445, 1.509, 14.323], [-12.289, 6.976, 14.327], [-6.376, 8.489, 14.906], [-10.725, 2.543, 14.977], [-2.005, 5.939, 14.983], [-10.372, 5.564, 15.733], [-2.364, 2.924, 15.726], [-6.83, 6.07, 15.736], [-5.92, 2.41, 15.736], [-10.963, 0.147, 15.832], [-1.779, 8.341, 15.823], [-8.438, 1.408, 16.337], [-4.307, 7.076, 16.328], [-12.737, 4.242, 16.397], [-8.219, 3.994, 16.846], [-4.528, 4.491, 16.843], [-3.88, 1.128, 17.159], [-8.861, 7.361, 17.176], [-12.397, 6.798, 17.21], [-0.342, 1.687, 17.204], [-10.6, 2.852, 17.779], [-2.136, 5.629, 17.775], [-6.368, 0.0, 17.799], [-6.7, 5.817, 18.45], [-10.944, 0.223, 18.546], [-2.486, 3.047, 18.504], [-10.26, 5.431, 18.52], [-1.807, 8.261, 18.533], [-6.047, 2.67, 18.45], [-8.492, 1.42, 19.152], [-0.001, 4.247, 19.154], [-4.256, 7.06, 19.142], [-8.823, 7.308, 19.98], [-0.31, 1.648, 19.958], [-4.575, 4.486, 19.894], [-12.41, 6.841, 19.977], [-3.946, 1.164, 19.959], [-8.183, 3.999, 19.918], [-6.384, 8.484, 20.617], [-10.619, 2.833, 20.636], [-2.124, 5.654, 20.622], [-10.267, 5.419, 21.371], [-1.75, 8.248, 21.354], [-6.0, 2.584, 21.339], [-10.982, 0.237, 21.385], [-2.479, 3.068, 21.318], [-6.754, 5.894, 21.348], [-8.485, 1.419, 22.017], [0.005, 4.253, 22.023], [-4.252, 7.06, 21.996], [-8.83, 7.289, 22.762], [-0.33, 1.634, 22.734], [-4.581, 4.451, 22.701], [-12.433, 6.859, 22.781], [-3.942, 1.171, 22.728], [-8.164, 4.02, 22.74], [-10.608, 2.815, 23.397], [-2.132, 5.67, 23.374], [-6.374, 8.482, 23.402], [-10.964, 0.231, 24.194], [-2.482, 3.079, 24.102], [-6.715, 5.903, 24.17], [-1.803, 8.257, 24.134], [-6.051, 2.55, 24.154], [-10.286, 5.38, 24.233], [-8.487, 1.422, 24.948], [-0.021, 4.24, 24.867], [-4.25, 7.069, 24.92], [-12.36, 6.827, 25.684], [-3.889, 1.164, 25.573], [-8.08, 4.058, 25.647], [-0.358, 1.688, 25.566], [-4.684, 4.453, 25.571], [-8.879, 7.338, 25.607]]}}], "notes_on_the_results": {"notes": ["in cells 2 and 3 the two interfaces together are rich in the semiconductor's anions, as the search could choose among a face's endings and add atoms; a real contact with fewer to draw on could have another barrier", "at electron barriers under 0.10 eV the Fermi level is inside r²SCAN's own conduction band, whose electrons may hold the barrier up", "the search could add or remove atoms at the chemical potentials given, as if from a reservoir, and the interface energy includes what that gained; had the two crystals been their only source, with pure elements left over or the alloy's proportions shifted, the same cells would give 1.26 J/m², or less if those elements reacted in turn", "along (001) this ordered alloy is a stack of pure planes, and the search tried only three of each face's four endings, so which parent compound's layer meets the contact, and a surplus of up to a plane, may come from that limit or from only a slight preference"]}, "run_times": ["structure search with the learned potential PET-MAD, 3 runs (189 to 242 atoms): 951 to 1,836 s each on 16 vCPUs (AMD EPYC).", "r²SCAN relaxation in our DFT code, 3 runs (189 to 242 atoms): 242 to 803 s each on 60 vCPUs (AMD EPYC, Intel Xeon).", "r²SCAN single point in our DFT code (242 atoms): 1,289 s on 60 vCPUs (Intel Xeon).", "r²SCAN single point in our DFT code, 2 runs (189 to 207 atoms): 205 to 222 s each on 60 vCPUs (AMD EPYC)."]}